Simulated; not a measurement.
{"formula": "Cs2CrF6", "space_group": "Fm-3m", "property": "infrared spectrum", "method": {"name": "r²SCAN+U (U = 1 eV on Cr), from the harmonic vibrations at Γ and the Born charges, with those charges from Berry phases, and with the electronic permittivity in HSE06", "program": "dft", "known_error": "In our tests of r²SCAN on 200 measured infrared and Raman lines of 41 crystals, half of the frequencies were within 1.6% and nine in ten within 7%, soft ones worst, but no intensity was compared with a measurement; none of those tests was on a magnet."}, "notes": ["In our tests HSE06's electronic permittivity was 5% below the measured one in MnO, and 7 to 25% below PBEsol+U's in four oxides.", "By symmetry, the optical modes are A1g + Eg + 2T2g, seen in Raman spectra alone; 3T1u, seen in infrared spectra alone; and T1g + T2u, seen in neither.", "Only a few kinds of bond are examined in naming a mode's motion, so it may also stretch others.", "The magnetic order has less symmetry than the atoms, and the modes are averaged over its domains, so any splitting that it causes is left out.", "The lines are at their harmonic, transverse frequencies. Stability away from Γ wasn't calculated. Intensities are areas, averaged over directions and for a mole of the formula as it's written. A relative one has the largest as 100, and is null where symmetry forbids the line. Only the main shares of the kinetic energy are given.", "The remaining notes are on the crystal's structure and ground state.", "In our tests on five chlorides and bromides, the gap in r²SCAN with a U was up to 1.5 eV too narrow. We have tested no fluoride, whose gap may be several eV too narrow.", "r²SCAN+U can choose the wrong magnetic order, or give one to a crystal that really has none."], "caution": "The crystal's structure or ground state is in some doubt; see the notes after the results.", "values": {"infrared_active_lines": 3, "strongest_line_cm-1": 600, "its_intensity_km_per_mol": 1523, "total_intensity_km_per_mol": 1886, "highest_polar_longitudinal_frequency_cm-1": 655, "lines": [{"frequency_cm-1": 64, "symmetry": "T2g", "relative_intensity": null, "raman_active": true, "kinetic_energy": "Cs 100%"}, {"frequency_cm-1": 80, "symmetry": "T1g", "relative_intensity": null, "raman_active": false, "kinetic_energy": "F 100%", "motion": "turns CrF₆ groups"}, {"frequency_cm-1": 87, "symmetry": "T1u", "relative_intensity": 14, "raman_active": false, "kinetic_energy": "F 43%, Cs 38%, Cr 19%", "motion": "shifts CrF₆ groups"}, {"frequency_cm-1": 201, "symmetry": "T2u", "relative_intensity": null, "raman_active": false, "kinetic_energy": "F 100%", "motion": "bends CrF₆ groups"}, {"frequency_cm-1": 287, "symmetry": "T2g", "relative_intensity": null, "raman_active": true, "kinetic_energy": "F 100%", "motion": "bends CrF₆ groups"}, {"frequency_cm-1": 311, "symmetry": "T1u", "relative_intensity": 10, "raman_active": false, "kinetic_energy": "F 78%, Cr 22%", "motion": "bends CrF₆ groups"}, {"frequency_cm-1": 378, "symmetry": "Eg", "relative_intensity": null, "raman_active": true, "kinetic_energy": "F 100%", "motion": "stretches Cr–F antisymmetrically"}, {"frequency_cm-1": 590, "symmetry": "A1g", "relative_intensity": null, "raman_active": true, "kinetic_energy": "F 100%", "motion": "stretches Cr–F symmetrically"}, {"frequency_cm-1": 600, "symmetry": "T1u", "relative_intensity": 100, "raman_active": false, "kinetic_energy": "F 53%, Cr 47%", "motion": "stretches Cr–F antisymmetrically"}]}, "structure": {"cell": {"a": 8.959}, "sites": [["Cs", "8c", 0.25, 0.25, 0.25], ["Cr", "4a", 0, 0, 0], ["F", "24e", 0.2044, 0, 0]], "relaxed_in": "r²SCAN+U (U = 1 eV on Cr)", "starting_structure": "a calculated one from the Materials Project"}, "ground_state": {"method": "r²SCAN+U", "program": "dft", "energy_above_hull_meV_per_atom": 0, "magnetic_order": "ferromagnetic", "kind_of_order_is_decided_in_this_method": false}, "notes_on_the_results": {"notes": ["The Born charges, as means over directions and each element's atoms, are 1.32 for Cs, 3.52 for Cr and −1.02 for F. A line's dipole needn't follow from the mean Born charges, since their principal values run from −1.59 to −0.74 for F. A flat surface's strongest phonon polariton, at which the permittivity is −1, lies at 638 cm⁻¹.", "The remaining notes are on the crystal's structure and ground state.", "The magnetic order is undecided, since the lowest states are too close to rank with confidence."]}, "run_times": {"this_property": ["r²SCAN+U finite-difference Γ-point phonons with their ground state (9 atoms, 5×5×5 k-mesh, spin-polarised): 64 s on 16 vCPUs (AMD EPYC).", "r²SCAN+U single point with Berry-phase polarisation (9 atoms, 6×6×6 k-mesh, spin-polarised): 14 s on 4 vCPUs (AMD EPYC).", "r²SCAN+U single point with Berry-phase polarisation, 7 runs (9 atoms, 6×6×6 k-mesh, spin-polarised): 14 to 29 s each on 16 vCPUs (AMD EPYC), summing to 2.4 min.", "HSE06 single point (9 atoms, 50 k-points, spin-polarised): 67 s on 16 vCPUs (AMD EPYC).", "HSE06 DFPT permittivity and Born charges with their ground state (9 atoms, 50 k-points, further k-points of its own for the field's response, spin-polarised): 1.9 min on 32 vCPUs (AMD EPYC).", "Together these used 2.3 vCPU-hours."]}}